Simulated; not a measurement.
{"material": "amorphous SiO₂/largely crystalline HfO₂ with an oxide layer of 75% Pb and 25% Sr", "family": "dipole layers between amorphous silica and largely crystalline hafnia", "design": {"dopant": "Pb", "codopant": "Sr", "share": 25}, "added_cations_1e14_per_cm2": {"Pb": 5.44, "Sr": 1.81}, "method": "Learned potentials made this structure. NEP89 quenched the two films, and PET-MAD relaxed them, and then, with every mass set to 25 u, melted the middle of the stack at 5000 K, held it at 3200 K for 4.5 ps, cooled it to 1400 K in 9 ps and then to 100 K, and relaxed it. r²SCAN at 500 eV (PAW, Γ point, dipole correction) then relaxed it for up to 12 steps, towards 0.12 eV/Å. Atoms tagged 0 stayed where the potentials put them, and those tagged 2 moved as one body. The undoped stacks' and crystalline oxides' values were calculated beforehand in the DFT code, with the same PAW files. A threshold shift is the vacuum step of a blank, which is the same stack with a layer of HfO₂, less this stack's.", "check_against_measurements": "This method missed its check: for six elements, differences between mean shifts were 0.32 V off, where 0.25 was allowed and predicting no change gives 0.44. That supports a large change's direction, and not its size. The other quantities are unchecked. No measured shift was compared for Pb. Measured with Sr alone, in other stacks: the most negative of five caps of unknown dose (Kirsch et al., Applied Physics Letters, 2008), whose shifts were 0.25 to 0.6 V in size (Sivasubramani et al., VLSI Symposium 2007).", "limits": "There is no silicon channel, gate metal or fixed charge, and the layer was put at the interface by hand. The potentials have no explicit long-range electrostatics. PET-MAD's energies favour large dipoles more than r²SCAN's do, so it probably exaggerates differences between layers. The slab's free faces can set its gap. The melt's height is fixed by an assumed volume for each oxide, which the added thickness mostly repeats.", "note": "This is one small glass. Its step scatters from glass to glass by 0.6 to 1.2 V, depending on the layer, so only the mean of many is a prediction. A state's shares are as the DFT code divides it among the atoms, and another division would give other shares.", "zero_of_the_shifts": "The blank only adds HfO₂ to HfO₂, which should shift nothing, yet its vacuum step lies 0.26 ± 0.05 V from that of the stack with no layer, for an unknown cause. So the zero of these shifts is unsure by about that much, and those from the blank were mostly more negative than the measured ones.", "threshold_shift_of_all_cells_V": {"mean": -1.01, "standard_error": 0.082, "cells": 128, "mean_from_the_stack_with_no_layer": -0.745}, "r2SCAN": {"vacuum_step_hafnia_less_silica_eV": -0.154, "slab_gap_eV": 3.32, "highest_filled_state_shares": {"O": 0.73, "Si": 0.0, "Hf": 0.04, "Pb": 0.23, "Sr": 0.0}, "lowest_empty_state_shares": {"O": 0.51, "Si": 0.4, "Hf": 0.0, "Pb": 0.09, "Sr": 0.0}, "threshold_shift_V": -1.017, "largest_force_left_eV_per_angstrom": 0.737, "dopants": {"Pb": {"effective_coordination_number": 3.7, "oxygen_bond_angstrom": 2.362, "share_of_its_oxygens_on_Si": 0.35, "share_of_its_oxygens_on_Hf": 0.65}, "Sr": {"effective_coordination_number": 4.78, "oxygen_bond_angstrom": 2.498, "share_of_its_oxygens_on_Si": 0.78, "share_of_its_oxygens_on_Hf": 0.22}}, "Si_O_Si_bridges": 43, "oxygens_on_one_Si": 9, "O_O_bonds": 0}, "structure_from_the_learned_potentials": {"cell_angstrom": [10.5, 10.5, 29.0], "elements": "O O O O O Si Si O O O O O O O Si O O Si O O O Si Si Si Si O O Si O O O Si O Si O O O O O O O Si O O O Si O Si O O Si Si O O Si O Si O O Si Si O O O Si O Si O O Si O Si Hf Hf Hf Hf Hf O O O O Hf O O Hf O Hf Hf Hf O O O O Hf O Hf O O O O O O O O O O O O O O O Hf Hf O Hf O Hf O O O Hf O Hf O O O O Hf O Hf O Hf Hf Hf O O O O O O O O O Hf O Pb Pb O O Pb O Pb O Pb O Sr O Pb Sr O", "tags": "1110111100111110000111101000101100000110110110000100000100101100011000012121212121222121221112221112222122112112122122121111221111112122122122111111111111111111", "positions_angstrom": [[5.385, 10.08, 10.577], [2.327, 7.343, 10.069], [2.15, 4.747, 9.833], [6.349, 4.383, 5.529], [7.102, 9.08, 8.86], [5.179, 8.103, 13.12], [2.736, 5.931, 10.827], [5.895, 7.39, 11.846], [3.03, 7.819, 5.882], [0.044, 4.913, 8.26], [8.38, 0.209, 13.565], [6.987, 5.171, 11.353], [7.71, 0.868, 10.04], [4.362, 5.706, 10.688], [3.959, 9.997, 11.323], [4.617, 9.996, 6.05], [5.6, 1.878, 5.536], [1.66, 4.864, 8.316], [2.139, 3.711, 7.284], [4.833, 7.221, 14.38], [7.739, 9.239, 11.43], [7.325, 4.197, 12.671], [2.473, 8.671, 9.203], [7.954, 4.515, 5.794], [5.888, 6.201, 10.754], [3.749, 8.804, 8.23], [10.024, 2.492, 7.215], [2.183, 3.877, 5.663], [6.381, 3.011, 9.649], [4.959, 3.397, 7.609], [8.518, 7.933, 13.516], [7.728, 2.456, 10.32], [3.728, 3.622, 5.233], [8.817, 10.15, 5.93], [9.662, 0.844, 5.198], [1.021, 2.878, 5.068], [1.15, 9.013, 8.228], [3.686, 3.327, 12.356], [6.394, 6.633, 9.256], [2.187, 6.271, 7.721], [2.168, 5.933, 12.295], [3.154, 2.289, 11.284], [5.723, 0.973, 8.008], [10.025, 9.816, 10.201], [2.691, 9.849, 10.307], [6.803, 7.678, 8.08], [1.872, 5.429, 5.254], [10.202, 9.527, 8.712], [5.679, 7.827, 6.911], [3.7, 0.881, 12.106], [5.149, 3.364, 5.981], [10.038, 2.383, 5.587], [9.385, 9.998, 7.431], [8.171, 4.303, 7.409], [5.798, 0.552, 6.426], [3.927, 2.166, 9.802], [9.48, 3.697, 8.157], [8.848, 3.365, 5.047], [7.713, 2.76, 11.906], [4.233, 8.568, 6.716], [6.965, 9.947, 10.22], [9.039, 3.116, 9.602], [7.244, 10.468, 6.046], [8.555, 5.945, 5.277], [9.135, 7.288, 5.996], [1.572, 2.065, 11.085], [5.187, 2.34, 8.803], [8.223, 7.359, 7.355], [0.26, 7.228, 6.174], [1.817, 6.752, 6.209], [8.934, 8.699, 5.195], [7.802, 9.288, 13.062], [1.041, 1.263, 23.517], [5.12, 4.727, 19.805], [3.636, 3.013, 22.432], [10.415, 8.095, 19.888], [8.884, 6.513, 22.408], [2.219, 1.615, 18.449], [2.52, 4.762, 22.136], [10.307, 0.526, 17.203], [7.764, 4.764, 22.124], [5.732, 1.347, 19.991], [5.007, 3.017, 23.905], [7.449, 10.007, 23.942], [6.301, 1.261, 23.528], [9.235, 9.766, 20.22], [3.637, 6.515, 22.429], [9.097, 0.583, 15.458], [8.882, 10.013, 22.407], [2.193, 3.01, 23.953], [9.053, 4.096, 18.443], [5.628, 3.81, 17.765], [6.114, 3.994, 13.68], [6.301, 4.763, 23.525], [10.251, 3.012, 23.883], [1.046, 4.76, 23.518], [4.029, 2.944, 20.141], [3.418, 2.393, 15.897], [4.756, 1.1, 18.217], [5.046, 1.269, 21.946], [5.046, 8.263, 21.945], [7.45, 6.513, 23.939], [2.192, 6.513, 23.945], [1.751, 7.25, 16.698], [7.766, 8.262, 22.121], [10.293, 1.266, 21.927], [6.612, 3.231, 20.024], [10.376, 9.518, 15.084], [10.294, 8.267, 21.928], [4.106, 8.388, 18.229], [6.199, 9.339, 13.56], [6.303, 8.26, 23.523], [7.502, 3.028, 17.954], [7.449, 3.014, 23.941], [1.045, 8.264, 23.516], [3.873, 6.618, 20.286], [3.634, 10.016, 22.428], [5.005, 10.016, 23.9], [3.472, 4.96, 18.32], [2.191, 10.013, 23.949], [2.646, 6.823, 18.426], [8.994, 6.729, 20.242], [8.066, 9.855, 18.559], [6.321, 6.329, 19.661], [10.252, 6.514, 23.883], [5.005, 6.514, 23.905], [6.731, 8.355, 18.141], [5.401, 8.18, 19.83], [9.587, 8.402, 17.983], [3.683, 2.955, 17.799], [3.949, 10.025, 20.35], [0.709, 8.967, 16.738], [8.882, 3.014, 22.408], [1.398, 1.633, 16.439], [2.518, 1.265, 22.133], [10.294, 4.761, 21.931], [1.577, 8.921, 18.912], [2.52, 8.266, 22.135], [5.044, 4.768, 21.946], [1.018, 6.345, 19.409], [10.249, 10.019, 23.882], [7.765, 1.262, 22.13], [6.517, 9.92, 20.055], [3.055, 10.304, 18.595], [0.142, 1.981, 14.876], [5.586, 9.027, 16.284], [8.104, 6.353, 18.231], [7.551, 1.281, 18.785], [8.698, 4.798, 13.306], [0.478, 0.503, 12.099], [1.239, 3.52, 17.099], [0.624, 3.991, 19.407], [2.354, 10.219, 16.595], [9.808, 4.061, 15.557], [8.182, 2.495, 16.105], [3.71, 5.12, 13.929], [7.645, 10.184, 16.491], [9.551, 6.54, 12.212], [5.068, 1.901, 13.988], [3.879, 8.845, 12.446]]}, "structure_after_r2SCAN": {"cell_angstrom": [10.5, 10.5, 29.0], "elements": "O O O O O Si Si O O O O O O O Si O O Si O O O Si Si Si Si O O Si O O O Si O Si O O O O O O O Si O O O Si O Si O O Si Si O O Si O Si O O Si Si O O O Si O Si O O Si O Si Hf Hf Hf Hf Hf O O O O Hf O O Hf O Hf Hf Hf O O O O Hf O Hf O O O O O O O O O O O O O O O Hf Hf O Hf O Hf O O O Hf O Hf O O O O Hf O Hf O Hf Hf Hf O O O O O O O O O Hf O Pb Pb O O Pb O Pb O Pb O Sr O Pb Sr O", "tags": "1110111100111110000111101000101100000110110110000100000100101100011000012121212121222121221112221112222122112112122122121111221111112122122122111111111111111111", "positions_angstrom": [[5.434, 10.182, 10.611], [2.401, 7.356, 10.09], [2.147, 4.771, 9.827], [6.349, 4.383, 5.529], [7.034, 9.1, 8.827], [5.216, 8.161, 12.923], [2.854, 5.913, 10.793], [5.787, 7.516, 11.55], [3.03, 7.819, 5.882], [0.044, 4.913, 8.26], [8.902, -0.268, 13.473], [6.993, 5.22, 11.411], [7.738, 0.854, 10.116], [4.438, 5.637, 10.464], [3.97, 10.061, 11.28], [4.617, 9.996, 6.05], [5.6, 1.878, 5.536], [1.66, 4.864, 8.316], [2.139, 3.711, 7.284], [5.028, 7.128, 14.08], [7.805, 9.086, 11.327], [7.511, 4.312, 12.7], [2.471, 8.674, 9.202], [7.954, 4.515, 5.794], [5.938, 6.176, 10.671], [3.749, 8.804, 8.23], [10.024, 2.492, 7.215], [2.183, 3.877, 5.663], [6.421, 2.988, 9.645], [4.959, 3.397, 7.609], [8.208, 7.641, 13.563], [7.765, 2.454, 10.343], [3.728, 3.622, 5.233], [8.817, 10.15, 5.93], [9.662, 0.844, 5.198], [1.021, 2.878, 5.068], [1.15, 9.013, 8.228], [4.024, 3.342, 12.278], [6.5, 6.552, 9.182], [2.187, 6.271, 7.721], [2.428, 5.897, 12.299], [3.267, 2.388, 11.284], [5.723, 0.973, 8.008], [9.988, 9.738, 10.195], [2.713, 9.903, 10.25], [6.803, 7.678, 8.08], [1.872, 5.429, 5.254], [10.202, 9.527, 8.712], [5.679, 7.827, 6.911], [3.67, 0.924, 12.062], [5.149, 3.364, 5.981], [10.038, 2.383, 5.587], [9.385, 9.998, 7.431], [8.171, 4.303, 7.409], [5.798, 0.552, 6.426], [3.942, 2.185, 9.767], [9.48, 3.697, 8.157], [8.848, 3.365, 5.047], [7.729, 2.788, 11.929], [4.233, 8.568, 6.716], [6.999, 9.919, 10.218], [9.062, 3.099, 9.598], [7.244, 10.468, 6.046], [8.555, 5.945, 5.277], [9.135, 7.288, 5.996], [1.673, 2.331, 11.198], [5.215, 2.345, 8.8], [8.223, 7.359, 7.355], [0.26, 7.228, 6.174], [1.817, 6.752, 6.209], [8.934, 8.699, 5.195], [7.882, 9.093, 12.94], [2.156, -0.024, 23.09], [6.2, 3.465, 19.41], [4.75, 1.726, 22.005], [11.544, 6.832, 19.474], [9.998, 5.226, 21.982], [3.306, 0.383, 17.952], [3.634, 3.474, 21.709], [11.394, -0.794, 16.694], [8.879, 3.476, 21.697], [6.808, 0.023, 19.591], [6.121, 1.73, 23.478], [8.563, 8.72, 23.515], [7.415, -0.026, 23.101], [10.392, 8.512, 19.823], [4.751, 5.227, 22.002], [10.007, -0.598, 15.163], [9.996, 8.725, 21.981], [3.307, 1.723, 23.526], [10.132, 2.85, 18.523], [6.792, 2.539, 17.451], [6.373, 4.049, 13.782], [7.415, 3.475, 23.098], [11.365, 1.725, 23.457], [2.16, 3.473, 23.092], [5.1, 1.66, 19.69], [4.332, 1.32, 15.558], [5.872, -0.209, 17.764], [6.16, -0.018, 21.52], [6.161, 6.976, 21.518], [8.564, 5.226, 23.513], [3.306, 5.226, 23.519], [2.844, 5.984, 16.186], [8.88, 6.975, 21.694], [11.407, -0.021, 21.5], [7.644, 1.933, 19.73], [11.022, 8.035, 14.7], [11.408, 6.98, 21.502], [5.205, 7.124, 17.766], [6.284, 9.4, 13.368], [7.417, 6.973, 23.097], [8.686, 1.801, 17.813], [8.563, 1.727, 23.515], [2.159, 6.977, 23.089], [4.957, 5.333, 19.822], [4.748, 8.729, 22.001], [6.119, 8.729, 23.473], [4.516, 3.674, 17.838], [3.305, 8.726, 23.522], [3.754, 5.56, 17.973], [10.114, 5.494, 19.812], [9.14, 8.573, 18.249], [7.423, 5.02, 19.269], [11.366, 5.227, 23.456], [6.12, 5.227, 23.478], [7.883, 7.024, 17.818], [6.488, 6.89, 19.391], [10.676, 7.136, 17.58], [4.887, 1.655, 17.437], [5.009, 8.773, 19.881], [1.721, 7.713, 16.288], [9.997, 1.726, 21.982], [2.45, 0.454, 16.021], [3.632, -0.022, 21.707], [11.408, 3.474, 21.504], [2.667, 7.638, 18.404], [3.635, 6.979, 21.708], [6.158, 3.48, 21.519], [2.136, 5.084, 18.957], [11.364, 8.731, 23.455], [8.879, -0.025, 21.704], [7.595, 8.617, 19.702], [4.148, 9.027, 18.091], [1.164, 0.672, 14.386], [6.796, 7.724, 15.774], [9.215, 5.062, 17.844], [8.671, 0.01, 18.54], [8.944, 4.81, 13.213], [0.749, 0.508, 11.961], [1.837, 2.249, 16.65], [1.765, 2.774, 19.155], [3.35, 8.968, 16.115], [10.875, 2.82, 15.158], [9.424, 1.323, 15.976], [3.91, 5.028, 13.988], [8.667, 9.083, 16.284], [10.137, 6.624, 12.786], [5.628, 1.777, 13.538], [3.872, 8.927, 12.416]]}, "run_times": ["melt and quench of 2 cells with the learned potential PET-MAD, 64 runs (160 atoms): 2,044 to 4,398 s each on 4 vCPUs (AMD EPYC, Intel Xeon).", "r²SCAN relaxation, 128 runs (160 atoms): 132 to 1,260 s each on 16 vCPUs (AMD EPYC, Intel Xeon).", "HSE06 single point, 4 runs (160 atoms): 402 to 963 s each on 16 vCPUs (AMD EPYC, Intel Xeon)."]}